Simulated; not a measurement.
{"material": "amorphous SiO₂/largely crystalline HfO₂ with an oxide layer of W, at 3.6×10¹⁴ cations/cm²", "family": "thinner and thicker dipole layers between amorphous silica and largely crystalline hafnia", "design": {"dopant": "W", "codopant": null, "share": 50, "cations": 4}, "added_cations_1e14_per_cm2": {"W": 3.63}, "method": "Learned potentials made this structure. NEP89 quenched the two films, and PET-MAD relaxed them, and then, with every mass set to 25 u, melted the middle of the stack at 5000 K, held it at 3200 K for 4.5 ps, cooled it to 1400 K in 9 ps and then to 100 K, and relaxed it. r²SCAN at 500 eV (PAW, Γ point, dipole correction) then relaxed it for up to 12 steps, towards 0.12 eV/Å. Atoms tagged 0 stayed where the potentials put them, and those tagged 2 moved as one body. The undoped stacks' and crystalline oxides' values were calculated beforehand in the DFT code, with the same PAW files. A threshold shift is the vacuum step of a blank, which is the same stack with a layer of HfO₂, less this stack's. The blank's layer has as many cations as this one. What HSE06 adds to the blank is taken from a blank with eight. No cell was tested for whether bonds still join the silica to the hafnia.", "check_against_measurements": "At this dose the method failed its check. With La, Al and Y, mean shifts from the blank were 0.165 V off, where predicting no shift gives 0.166, though the three came out in the measured order. From the stack with no layer, which wasn't the check's zero, they were 0.05 V off. The measured values were interpolated or scaled from other doses, and the other elements and quantities are unchecked at this one. No measured shift was compared for W.", "limits": "There is no silicon channel, gate metal or fixed charge, and the layer was put at the interface by hand. The potentials have no explicit long-range electrostatics. PET-MAD's energies favour large dipoles more than r²SCAN's do, so it probably exaggerates differences between layers. The slab's free faces can set its gap. The melt's height is fixed by an assumed volume for each oxide, which the added thickness mostly repeats.", "note": "This is one small glass. Its step scatters from glass to glass by 0.6 to 1.2 V, depending on the layer, so only the mean of many is a prediction. A state's shares are as the DFT code divides it among the atoms, and another division would give other shares.", "zero_of_the_shifts": "The blank only adds HfO₂ to HfO₂, which should shift nothing, yet its vacuum step lies 0.21 ± 0.05 V from that of the stack with no layer, for an unknown cause. So the zero of these shifts is unsure by about that much, and those from the blank were mostly more negative than the measured ones. This layer's mean shift is negative from the blank and positive from the stack with no layer, so the calculation doesn't show which way it moves a threshold.", "threshold_shift_of_all_cells_V": {"mean": -0.189, "standard_error": 0.075, "cells": 126, "mean_from_the_stack_with_no_layer": 0.023}, "r2SCAN": {"vacuum_step_hafnia_less_silica_eV": -0.872, "slab_gap_eV": 2.878, "highest_filled_state_shares": {"O": 0.96, "Si": 0.0, "Hf": 0.04, "W": 0.0}, "lowest_empty_state_shares": {"O": 0.38, "Si": 0.0, "Hf": 0.07, "W": 0.55}, "threshold_shift_V": -0.539, "largest_force_left_eV_per_angstrom": 0.068, "dopants": {"W": {"effective_coordination_number": 4.34, "oxygen_bond_angstrom": 1.825, "share_of_its_oxygens_on_Si": 0.15, "share_of_its_oxygens_on_Hf": 0.75}}, "Si_O_Si_bridges": 46, "oxygens_on_one_Si": 4, "O_O_bonds": 0}, "structure_from_the_learned_potentials": {"cell_angstrom": [10.5, 10.5, 29.0], "elements": "O Si O Si O O Si Si O Si O Si O O O O Si O O O O Si Si O O O Si O O O O O Si O O O O Si O O O O Si O O Si Si Si O O O Si O O Si O O O O O O Si Si O O O O O Si Si Si Si O Hf O O Hf O O O Hf Hf O O O Hf O Hf O Hf O O Hf O O O O Hf O O O O O Hf Hf O O Hf Hf O O Hf Hf O Hf O O Hf O O O O O O O O Hf O Hf O Hf O O O O O O Hf O O O Hf Hf Hf O O O O O O O O O O W W O W W O", "tags": "0011100001111100010101111001100101010111011010111111001101100000000000111122222221121211112122221211111121212222222221211112222111221212111121111111111111111111", "positions_angstrom": [[10.264, 2.8, 5.6], [2.263, 7.018, 7.144], [5.446, 3.195, 10.552], [7.493, 1.228, 13.357], [4.055, 8.81, 9.97], [3.798, 2.827, 8.389], [10.419, 5.594, 7.639], [8.931, 3.667, 6.108], [3.517, 6.931, 6.141], [5.933, 3.676, 12.038], [2.85, 2.926, 10.882], [4.105, 2.479, 9.962], [7.189, 4.708, 12.067], [6.354, 2.327, 12.886], [2.628, 7.058, 8.724], [5.298, 7.05, 7.965], [6.586, 6.3, 8.557], [7.151, 10.136, 13.245], [7.691, 7.498, 8.622], [8.809, 6.45, 10.724], [1.378, 5.684, 6.961], [4.637, 7.778, 14.625], [6.322, 8.979, 12.472], [9.205, 2.352, 10.062], [3.714, 8.304, 15.848], [4.754, 1.205, 6.447], [3.985, 2.627, 6.784], [6.175, 9.673, 11.01], [2.492, 2.42, 13.541], [5.816, 10.239, 8.418], [1.142, 0.468, 6.23], [5.413, 0.099, 17.744], [9.658, 3.0, 8.67], [4.968, 8.754, 13.353], [2.437, 2.69, 6.236], [2.131, 4.818, 12.597], [10.167, 6.987, 8.416], [7.34, 6.162, 11.365], [4.696, 4.566, 12.638], [4.276, 0.889, 10.18], [7.506, 3.908, 5.322], [1.564, 8.488, 10.728], [5.088, 10.026, 9.884], [3.308, 9.922, 7.54], [0.466, 2.853, 11.947], [5.055, 7.336, 6.377], [0.512, 9.577, 10.114], [9.061, 7.475, 9.483], [6.307, 5.953, 10.103], [8.824, 1.47, 12.483], [9.53, 8.91, 10.031], [3.502, 5.686, 12.611], [1.452, 8.335, 6.636], [1.031, 9.946, 8.636], [2.907, 7.72, 10.186], [0.317, 0.41, 11.01], [5.306, 8.948, 6.154], [3.431, 6.646, 11.297], [6.954, 7.478, 12.257], [5.923, 6.235, 5.512], [10.247, 4.506, 8.822], [1.723, 9.815, 7.214], [6.281, 4.722, 6.083], [6.855, 5.044, 7.573], [4.933, 3.802, 6.155], [8.547, 2.899, 7.491], [9.44, 5.187, 6.418], [0.447, 2.175, 8.085], [0.943, 2.064, 6.515], [4.836, 10.209, 7.112], [1.988, 3.255, 12.21], [9.952, 1.738, 11.379], [0.346, 2.426, 19.205], [0.9, 9.254, 18.422], [0.66, 6.392, 23.614], [0.655, 8.834, 23.676], [9.41, 2.446, 23.253], [2.406, 6.441, 21.656], [4.156, 6.391, 23.613], [2.407, 1.194, 21.672], [2.406, 7.687, 23.245], [4.338, 3.997, 18.073], [3.849, 3.492, 16.078], [9.406, 9.166, 21.863], [9.175, 7.244, 15.266], [5.909, 2.446, 23.254], [4.387, 10.229, 20.053], [6.101, 6.405, 19.497], [9.386, 5.07, 13.366], [2.278, 6.188, 19.305], [5.904, 6.445, 21.655], [0.683, 5.145, 20.08], [0.659, 5.028, 22.138], [2.407, 3.912, 21.856], [7.658, 8.834, 23.678], [0.657, 3.59, 23.672], [7.566, 0.058, 19.996], [9.407, 7.69, 23.246], [7.682, 2.59, 19.507], [2.77, 8.153, 18.733], [7.932, 7.175, 18.403], [8.009, 5.166, 16.066], [3.405, 5.841, 17.518], [9.474, 6.222, 19.502], [4.157, 10.28, 22.154], [9.663, 10.281, 17.944], [9.41, 6.442, 21.659], [0.542, 3.828, 17.7], [7.658, 10.282, 22.156], [5.909, 3.916, 21.859], [7.658, 1.148, 23.631], [2.408, 2.444, 23.254], [0.657, 10.28, 22.155], [9.411, 3.912, 21.854], [7.66, 5.028, 22.135], [0.66, 1.147, 23.631], [4.155, 8.832, 23.674], [7.63, 3.699, 17.539], [4.158, 1.146, 23.629], [5.892, 2.655, 17.706], [4.22, 5.385, 19.911], [10.136, 0.054, 15.229], [10.261, 3.928, 15.834], [5.908, 9.17, 21.866], [7.661, 3.591, 23.669], [5.908, 1.198, 21.672], [5.906, 7.688, 23.245], [6.097, 5.145, 17.968], [9.231, 1.165, 19.467], [0.663, 0.112, 20.067], [4.157, 5.028, 22.137], [2.406, 9.167, 21.863], [7.676, 5.398, 20.154], [9.408, 1.193, 21.673], [0.364, 7.701, 19.514], [7.655, 6.394, 23.609], [8.746, 1.938, 17.317], [2.222, 1.718, 19.599], [2.386, 3.65, 18.616], [1.034, 8.44, 16.656], [4.156, 3.589, 23.67], [7.582, 7.238, 16.388], [6.041, 1.417, 19.43], [2.182, 6.948, 16.22], [2.572, 0.163, 18.271], [3.669, 0.729, 15.522], [7.777, 1.404, 14.957], [9.262, 4.523, 18.375], [5.342, 8.084, 18.661], [1.031, 6.064, 14.862], [0.947, 5.859, 17.662], [7.76, 9.357, 16.281], [4.214, 2.378, 19.598], [5.999, 7.206, 15.244], [2.832, 2.198, 15.363], [4.209, 9.493, 18.439], [3.658, 6.571, 13.99], [9.774, 5.485, 14.96], [8.78, 0.33, 16.202], [1.473, 2.172, 16.517]]}, "structure_after_r2SCAN": {"cell_angstrom": [10.5, 10.5, 29.0], "elements": "O Si O Si O O Si Si O Si O Si O O O O Si O O O O Si Si O O O Si O O O O O Si O O O O Si O O O O Si O O Si Si Si O O O Si O O Si O O O O O O Si Si O O O O O Si Si Si Si O Hf O O Hf O O O Hf Hf O O O Hf O Hf O Hf O O Hf O O O O Hf O O O O O Hf Hf O O Hf Hf O O Hf Hf O Hf O O Hf O O O O O O O O Hf O Hf O Hf O O O O O O Hf O O O Hf Hf Hf O O O O O O O O O O W W O W W O", "tags": "0011100001111100010101111001100101010111011010111111001101100000000000111122222221121211112122221211111121212222222221211112222111221212111121111111111111111111", "positions_angstrom": [[10.264, 2.8, 5.6], [2.263, 7.018, 7.144], [5.45, 3.227, 10.569], [7.482, 1.272, 13.342], [4.049, 8.834, 9.971], [3.798, 2.827, 8.389], [10.419, 5.594, 7.639], [8.931, 3.667, 6.108], [3.517, 6.931, 6.141], [5.929, 3.717, 12.054], [2.831, 2.969, 10.742], [4.135, 2.492, 9.942], [7.179, 4.749, 12.088], [6.336, 2.377, 12.918], [2.628, 7.058, 8.724], [5.298, 7.05, 7.965], [6.586, 6.3, 8.557], [7.144, 10.183, 13.208], [7.691, 7.498, 8.622], [8.817, 6.435, 10.7], [1.378, 5.684, 6.961], [4.737, 7.745, 14.54], [6.359, 9.005, 12.428], [9.142, 2.31, 10.014], [3.966, 8.258, 15.888], [4.754, 1.205, 6.447], [3.985, 2.627, 6.784], [6.208, 9.676, 10.967], [2.482, 2.265, 13.268], [5.816, 10.239, 8.418], [1.142, 0.468, 6.23], [5.616, -0.236, 17.283], [9.658, 3.0, 8.67], [4.993, 8.75, 13.291], [2.437, 2.69, 6.236], [2.153, 4.774, 12.494], [10.167, 6.987, 8.416], [7.352, 6.18, 11.352], [4.702, 4.618, 12.654], [4.312, 0.91, 10.197], [7.506, 3.908, 5.322], [1.557, 8.497, 10.725], [5.094, 10.038, 9.878], [3.308, 9.922, 7.54], [0.444, 2.873, 11.788], [5.055, 7.336, 6.377], [0.498, 9.576, 10.108], [9.061, 7.474, 9.474], [6.306, 5.962, 10.105], [8.797, 1.521, 12.45], [9.52, 8.909, 10.018], [3.479, 5.687, 12.568], [1.452, 8.335, 6.636], [1.031, 9.946, 8.636], [2.9, 7.743, 10.174], [0.282, 0.402, 11.005], [5.306, 8.948, 6.154], [3.432, 6.673, 11.286], [7.013, 7.518, 12.227], [5.923, 6.235, 5.512], [10.247, 4.506, 8.822], [1.723, 9.815, 7.214], [6.281, 4.722, 6.083], [6.855, 5.044, 7.573], [4.933, 3.802, 6.155], [8.547, 2.899, 7.491], [9.44, 5.187, 6.418], [0.447, 2.175, 8.085], [0.943, 2.064, 6.515], [4.836, 10.209, 7.112], [1.964, 3.235, 12.058], [9.913, 1.735, 11.33], [0.525, 2.137, 18.903], [1.078, 8.916, 18.034], [0.823, 6.05, 23.154], [0.818, 8.491, 23.216], [9.572, 2.103, 22.793], [2.569, 6.099, 21.195], [4.318, 6.048, 23.152], [2.57, 0.851, 21.211], [2.569, 7.345, 22.784], [4.508, 3.672, 17.663], [3.954, 3.17, 15.686], [9.569, 8.824, 21.402], [9.3, 6.975, 14.909], [6.072, 2.103, 22.793], [4.532, 9.854, 19.544], [6.26, 6.069, 19.054], [9.582, 4.853, 12.969], [2.461, 5.842, 18.908], [6.066, 6.103, 21.195], [0.823, 4.804, 19.61], [0.822, 4.686, 21.677], [2.57, 3.569, 21.396], [7.82, 8.492, 23.217], [0.82, 3.248, 23.212], [7.745, -0.278, 19.536], [9.57, 7.347, 22.786], [7.803, 2.243, 19.032], [2.89, 7.788, 18.343], [8.089, 6.886, 17.996], [8.131, 4.879, 15.609], [3.602, 5.531, 17.115], [9.614, 5.895, 19.067], [4.32, 9.938, 21.693], [9.832, 9.964, 17.503], [9.572, 6.099, 21.198], [0.657, 3.488, 17.34], [7.821, 9.939, 21.696], [6.071, 3.574, 21.398], [7.821, 0.806, 23.17], [2.57, 2.101, 22.794], [0.82, 9.938, 21.694], [9.574, 3.569, 21.394], [7.823, 4.686, 21.675], [0.823, 0.804, 23.17], [4.318, 8.49, 23.214], [7.782, 3.31, 17.017], [4.321, 0.804, 23.169], [6.039, 2.31, 17.247], [4.398, 5.031, 19.481], [10.148, -0.171, 14.711], [10.437, 3.644, 15.423], [6.071, 8.828, 21.406], [7.824, 3.248, 23.208], [6.07, 0.855, 21.211], [6.069, 7.346, 22.784], [6.284, 4.798, 17.535], [9.395, 0.881, 19.047], [0.84, -0.215, 19.61], [4.32, 4.685, 21.677], [2.569, 8.824, 21.403], [7.829, 5.065, 19.706], [9.571, 0.85, 21.212], [0.472, 7.381, 19.086], [7.818, 6.051, 23.148], [9.136, 1.691, 17.0], [2.404, 1.373, 19.144], [2.545, 3.326, 18.182], [1.182, 8.192, 16.223], [4.319, 3.246, 23.21], [7.718, 6.938, 16.021], [6.173, 1.037, 18.983], [2.307, 6.663, 15.911], [2.749, -0.187, 17.794], [3.786, 0.42, 15.048], [7.826, 1.41, 14.937], [9.367, 4.232, 17.897], [5.51, 7.741, 18.19], [1.136, 5.848, 14.552], [1.132, 5.534, 17.243], [7.893, 9.097, 15.881], [4.377, 2.051, 19.16], [6.065, 6.991, 14.966], [2.914, 1.88, 15.028], [4.376, 9.126, 17.852], [3.606, 6.616, 13.963], [9.909, 5.214, 14.591], [8.939, 0.054, 15.872], [1.593, 1.793, 16.221]]}, "run_times": ["melt and quench of 2 cells with the learned potential PET-MAD, 64 runs (160 atoms): 2,167 to 4,503 s each on 4 vCPUs (AMD EPYC, Intel Xeon).", "r²SCAN relaxation, 128 runs (160 atoms): 120 to 863 s each on 16 vCPUs (AMD EPYC, Intel Xeon).", "HSE06 single point, 4 runs (160 atoms): 440 to 1,287 s each on 16 vCPUs (AMD EPYC, Intel Xeon)."]}